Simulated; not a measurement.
{"formula": "Rh3In2S2", "space_group": "R-3m", "property": "plasma frequency and Fermi velocity", "method": {"name": "r²SCAN", "program": "The DFT code and BoltzTraP2 26.3.1", "known_error": "In our tests on 28 metals, its plasma frequencies missed the measured ones by 13% in the median and were mostly too high, most of all in the magnets Fe and FeSn, at 1.7 and 2.6 times the measured."}, "notes": ["BoltzTraP2 interpolated the bands from 189 irreducible k-points. The sums over the Fermi surface are at 300 K, without spin–orbit coupling. The plasma frequency is Drude's, unscreened. All electrons are taken to have one mean free path λ, which isn't calculated. Correlations that make electrons heavier are left out."], "structure": {"cell": {"a": 5.632, "c": 13.608}, "sites": [["Rh", "9d", 0.5, 0, 0.5], ["In", "3a", 0, 0, 0], ["In", "3b", 0, 0, 0.5], ["S", "6c", 0, 0, 0.2851]], "relaxed_in": "r²SCAN", "starting_structure": "a calculated one from the Materials Project"}, "values": {"plasma_frequency_eV": 3.06, "rms_fermi_velocity_1e5_m_per_s": 3.73, "resistivity_times_mean_free_path_1e-16_ohm_m2": 20.4, "lowest_plasma_frequency_eV": 3.05, "highest_plasma_frequency_eV": 3.07, "resistivity_times_mean_free_path_along_best_axis_1e-16_ohm_m2": 20.0, "resistivity_times_mean_free_path_along_worst_axis_1e-16_ohm_m2": 20.5}, "ground_state": {"method": "r²SCAN", "program": "dft", "energy_above_hull_meV_per_atom": 0, "magnetic_order": "none"}, "notes_on_the_results": {"notes": ["The plasma frequency is 3.07 eV in the ab plane and 3.05 along c, with a root mean square of 3.06.", "The resistivity times λ is 20.5 × 10⁻¹⁶ Ω m² in the ab plane and 20.0 along c, with a harmonic mean of 20.4."]}, "run_times": {"this_property": ["r²SCAN single point with band energies, 2 runs (7 atoms, 7×7×7 k-mesh): 10 s (bands at 189 k-points) and 19 s (bands at 77 k-points) on 4 vCPUs (AMD EPYC).", "r²SCAN single point with band energies (7 atoms, 7×7×7 k-mesh, bands at 320 k-points): 13 s on 16 vCPUs (AMD EPYC).", "BoltzTraP2, band interpolation and Boltzmann transport, 2 runs (7 atoms, 2 bands): 3 s (77 irreducible k-points) and 3 s (189 irreducible k-points) on 4 vCPUs (Intel Xeon).", "Together these used 5.8 vCPU-minutes."]}}